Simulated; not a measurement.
{"material": "amorphous SiO₂/largely crystalline HfO₂ with an oxide layer of 50% Li and 50% Ta", "family": "dipole layers between amorphous silica and largely crystalline hafnia", "design": {"dopant": "Li", "codopant": "Ta", "share": 50}, "added_cations_1e14_per_cm2": {"Li": 3.63, "Ta": 3.63}, "method": "Learned potentials made this structure. NEP89 quenched the two films, and PET-MAD relaxed them, and then, with every mass set to 25 u, melted the middle of the stack at 5000 K, held it at 3200 K for 4.5 ps, cooled it to 1400 K in 9 ps and then to 100 K, and relaxed it. r²SCAN at 500 eV (PAW, Γ point, dipole correction) then relaxed it for up to 12 steps, towards 0.12 eV/Å. Atoms tagged 0 stayed where the potentials put them, and those tagged 2 moved as one body. The undoped stacks' and crystalline oxides' values were calculated beforehand in the DFT code, with the same PAW files. A threshold shift is the vacuum step of a blank, which is the same stack with a layer of HfO₂, less this stack's.", "check_against_measurements": "This method missed its check: for six elements, differences between mean shifts were 0.32 V off, where 0.25 was allowed and predicting no change gives 0.44. That supports a large change's direction, and not its size. The other quantities are unchecked. No measured shift was compared for Li.", "limits": "There is no silicon channel, gate metal or fixed charge, and the layer was put at the interface by hand. The potentials have no explicit long-range electrostatics. PET-MAD's energies favour large dipoles more than r²SCAN's do, so it probably exaggerates differences between layers. The slab's free faces can set its gap. The melt's height is fixed by an assumed volume for each oxide, which the added thickness mostly repeats.", "note": "This is one small glass. Its step scatters from glass to glass by 0.6 to 1.2 V, depending on the layer, so only the mean of many is a prediction. A state's shares are as the DFT code divides it among the atoms, and another division would give other shares.", "zero_of_the_shifts": "The blank only adds HfO₂ to HfO₂, which should shift nothing, yet its vacuum step lies 0.26 ± 0.05 V from that of the stack with no layer, for an unknown cause. So the zero of these shifts is unsure by about that much, and those from the blank were mostly more negative than the measured ones.", "threshold_shift_of_all_cells_V": {"mean": -0.584, "standard_error": 0.069, "cells": 128, "mean_from_the_stack_with_no_layer": -0.319}, "r2SCAN": {"vacuum_step_hafnia_less_silica_eV": -0.049, "slab_gap_eV": 3.655, "highest_filled_state_shares": {"O": 0.96, "Si": 0.0, "Hf": 0.04, "Li": 0.0, "Ta": 0.0}, "lowest_empty_state_shares": {"O": 0.35, "Si": 0.0, "Hf": 0.07, "Li": 0.01, "Ta": 0.57}, "threshold_shift_V": -1.641, "largest_force_left_eV_per_angstrom": 0.207, "dopants": {"Li": {"effective_coordination_number": 3.16, "oxygen_bond_angstrom": 2.008, "share_of_its_oxygens_on_Si": 0.4, "share_of_its_oxygens_on_Hf": 0.4}, "Ta": {"effective_coordination_number": 4.4, "oxygen_bond_angstrom": 1.895, "share_of_its_oxygens_on_Si": 0.11, "share_of_its_oxygens_on_Hf": 0.72}}, "Si_O_Si_bridges": 46, "oxygens_on_one_Si": 4, "O_O_bonds": 0}, "structure_from_the_learned_potentials": {"cell_angstrom": [10.5, 10.5, 29.0], "elements": "O O O O O O O O O Si O O Si Si O Si Si Si O O O O O O O Si O O O O O Si O O O O O O O O O O Si Si Si O Si O O O Si O O O Si Si O O Si Si Si O Si O Si Si O O Si O Si Si O Hf O O O O O O O Hf Hf O O O Hf Hf O Hf O O O Hf Hf O Hf O O O Hf O O O O O O Hf O O O O Hf O O Hf O Hf Hf O O O O Hf O Hf O O O O O Hf O Hf Hf O Hf Hf O Hf O Hf O O O O O O Li Ta O O O O Ta Li O Li O Ta O Li O Ta", "tags": "10010001001010111010110111011000110111100011001000000010111011111011000022212112122111212112221111111212121121222111112212211211122222122122212211111111111111111111", "positions_angstrom": [[2.422, 2.589, 10.387], [7.977, 2.748, 7.089], [0.426, 9.484, 7.672], [2.686, 10.279, 13.404], [2.584, 2.646, 5.962], [4.185, 0.449, 6.423], [9.515, 9.741, 5.485], [1.583, 5.711, 10.058], [2.039, 4.202, 7.988], [7.746, 1.691, 8.285], [0.192, 9.81, 12.509], [6.371, 1.012, 7.828], [2.633, 1.124, 9.686], [0.568, 9.525, 6.045], [6.03, 4.148, 13.057], [5.295, 5.091, 9.9], [1.617, 5.859, 11.649], [9.56, 9.828, 8.459], [6.442, 10.126, 10.489], [1.297, 8.131, 5.548], [8.628, 6.214, 10.282], [4.177, 0.668, 9.85], [8.597, 4.931, 5.848], [8.71, 8.173, 12.069], [7.516, 2.029, 9.873], [2.291, 2.893, 11.972], [0.085, 3.268, 6.46], [8.246, 5.599, 12.708], [5.422, 6.288, 11.023], [8.351, 9.051, 7.704], [9.152, 0.88, 8.289], [5.559, 10.349, 7.081], [3.764, 2.685, 12.724], [0.184, 6.464, 12.051], [2.138, 6.81, 7.724], [1.839, 0.093, 10.679], [9.708, 9.417, 10.006], [6.135, 1.725, 12.084], [1.774, 4.372, 12.312], [9.245, 4.48, 8.432], [2.243, 1.184, 8.114], [7.773, 6.522, 7.799], [9.081, 6.609, 11.784], [4.404, 7.367, 11.736], [9.147, 3.828, 6.924], [1.614, 5.299, 5.665], [5.258, 3.086, 12.136], [8.038, 7.598, 5.462], [1.598, 0.23, 5.712], [6.657, 4.666, 9.059], [1.607, 3.85, 6.47], [4.051, 5.562, 8.982], [10.165, 6.702, 6.828], [6.602, 9.758, 5.941], [7.138, 0.973, 11.053], [1.216, 6.734, 6.389], [1.272, 1.78, 12.598], [7.362, 5.13, 15.104], [5.002, 9.77, 9.847], [2.69, 1.112, 6.545], [7.51, 4.522, 13.648], [2.921, 6.745, 12.028], [9.369, 9.572, 11.575], [4.281, 8.626, 10.725], [1.606, 0.125, 12.312], [8.066, 5.465, 8.979], [4.938, 3.728, 10.699], [8.441, 0.387, 11.814], [8.619, 6.443, 6.426], [5.19, 9.317, 8.313], [2.451, 5.576, 8.736], [8.099, 9.102, 6.092], [5.396, 3.95, 21.72], [3.926, 7.45, 23.108], [2.63, 2.203, 23.483], [6.224, 7.801, 17.845], [5.072, 9.2, 23.533], [6.6, 5.741, 19.878], [9.585, 0.549, 18.191], [7.925, 3.951, 21.53], [3.562, 2.008, 15.714], [6.512, 5.7, 22.011], [1.262, 2.203, 22.008], [1.373, 1.937, 19.712], [9.73, 3.507, 18.894], [1.267, 7.221, 17.887], [1.263, 9.202, 22.005], [0.278, 5.222, 18.603], [10.324, 2.2, 23.534], [2.629, 0.459, 19.371], [4.988, 6.5, 15.867], [2.631, 9.205, 23.48], [2.629, 5.706, 23.482], [3.926, 0.45, 23.11], [7.817, 4.093, 19.368], [1.606, 3.866, 17.72], [5.136, 2.263, 16.998], [0.942, 2.393, 15.75], [8.938, 2.606, 16.695], [4.322, 0.982, 18.352], [8.378, 6.622, 16.017], [2.676, 7.452, 21.523], [9.233, 5.916, 19.648], [5.071, 5.699, 23.533], [0.955, 8.892, 15.979], [7.88, 5.703, 23.487], [6.265, 3.644, 18.069], [2.446, 3.742, 15.948], [0.146, 3.952, 21.721], [6.601, 9.302, 19.818], [0.147, 7.452, 21.72], [10.324, 9.202, 23.533], [9.177, 7.451, 23.113], [9.169, 9.052, 19.637], [7.257, 2.176, 19.911], [5.514, 5.557, 17.697], [7.645, 5.756, 17.684], [0.085, 9.251, 18.123], [3.925, 3.949, 23.111], [7.926, 0.452, 21.529], [9.199, 0.488, 14.777], [7.882, 2.204, 23.488], [7.927, 7.45, 21.529], [0.31, 2.143, 17.713], [1.548, 5.779, 19.975], [6.513, 2.202, 22.013], [3.882, 9.093, 19.124], [9.072, 8.012, 17.405], [4.258, 4.135, 16.804], [2.676, 0.452, 21.524], [5.398, 0.452, 21.721], [9.178, 0.45, 23.112], [0.147, 0.452, 21.717], [1.261, 5.703, 22.007], [2.687, 7.368, 19.446], [5.072, 2.201, 23.538], [6.514, 9.201, 22.01], [8.006, 0.351, 19.43], [5.4, 7.451, 21.72], [9.176, 3.951, 23.114], [7.881, 9.204, 23.486], [7.938, 7.403, 19.252], [2.673, 3.952, 21.526], [10.323, 5.702, 23.535], [6.316, 1.74, 15.447], [1.539, 0.33, 17.66], [6.752, 0.357, 17.777], [4.059, 6.242, 18.764], [0.266, 1.605, 14.245], [0.878, 6.971, 15.884], [8.389, 3.144, 13.746], [4.75, 9.41, 16.195], [10.173, 5.637, 16.658], [7.219, 8.101, 15.086], [5.45, 9.504, 18.114], [2.196, 10.458, 15.872], [4.964, 7.857, 13.186], [9.911, 9.21, 14.627], [2.102, 5.705, 15.23], [5.404, 8.035, 15.04], [1.42, 9.207, 19.769], [3.824, 1.147, 14.073], [9.909, 7.193, 14.721], [8.17, 1.92, 15.218]]}, "structure_after_r2SCAN": {"cell_angstrom": [10.5, 10.5, 29.0], "elements": "O O O O O O O O O Si O O Si Si O Si Si Si O O O O O O O Si O O O O O Si O O O O O O O O O O Si Si Si O Si O O O Si O O O Si Si O O Si Si Si O Si O Si Si O O Si O Si Si O Hf O O O O O O O Hf Hf O O O Hf Hf O Hf O O O Hf Hf O Hf O O O Hf O O O O O O Hf O O O O Hf O O Hf O Hf Hf O O O O Hf O Hf O O O O O Hf O Hf Hf O Hf Hf O Hf O Hf O O O O O O Li Ta O O O O Ta Li O Li O Ta O Li O Ta", "tags": "10010001001010111010110111011000110111100011001000000010111011111011000022212112122111212112221111111212121121222111112212211211122222122122212211111111111111111111", "positions_angstrom": [[2.418, 2.573, 10.395], [7.977, 2.748, 7.089], [0.426, 9.484, 7.672], [2.845, 10.242, 13.095], [2.584, 2.646, 5.962], [4.185, 0.449, 6.423], [9.515, 9.741, 5.485], [1.547, 5.685, 10.036], [2.039, 4.202, 7.988], [7.746, 1.691, 8.285], [0.195, 9.783, 12.485], [6.371, 1.012, 7.828], [2.607, 1.119, 9.682], [0.568, 9.525, 6.045], [5.998, 4.142, 13.028], [5.291, 5.078, 9.908], [1.589, 5.818, 11.633], [9.56, 9.828, 8.459], [6.421, 10.113, 10.482], [1.297, 8.131, 5.548], [8.627, 6.214, 10.276], [4.133, 0.623, 9.869], [8.597, 4.931, 5.848], [8.698, 8.141, 12.073], [7.513, 2.017, 9.871], [2.274, 2.858, 11.982], [0.085, 3.268, 6.46], [8.28, 5.504, 12.676], [5.415, 6.262, 11.036], [8.351, 9.051, 7.704], [9.152, 0.88, 8.289], [5.559, 10.349, 7.081], [3.748, 2.674, 12.717], [0.173, 6.45, 12.059], [2.138, 6.81, 7.724], [1.7, 0.104, 10.568], [9.676, 9.38, 9.996], [6.123, 1.71, 12.073], [1.729, 4.335, 12.29], [9.245, 4.48, 8.432], [2.243, 1.184, 8.114], [7.773, 6.522, 7.799], [9.069, 6.575, 11.792], [4.376, 7.331, 11.744], [9.147, 3.828, 6.924], [1.614, 5.299, 5.665], [5.231, 3.067, 12.125], [8.038, 7.598, 5.462], [1.598, 0.23, 5.712], [6.657, 4.666, 9.059], [1.607, 3.85, 6.47], [4.051, 5.562, 8.982], [10.165, 6.702, 6.828], [6.602, 9.758, 5.941], [7.123, 0.955, 11.047], [1.216, 6.734, 6.389], [1.246, 1.741, 12.595], [7.304, 5.131, 15.059], [4.979, 9.741, 9.858], [2.69, 1.112, 6.545], [7.481, 4.481, 13.636], [2.897, 6.692, 11.987], [9.353, 9.541, 11.571], [4.274, 8.574, 10.707], [1.607, 0.102, 12.217], [8.066, 5.465, 8.979], [4.933, 3.699, 10.674], [8.432, 0.363, 11.794], [8.619, 6.443, 6.426], [5.19, 9.317, 8.313], [2.451, 5.576, 8.736], [8.099, 9.102, 6.092], [4.855, 3.904, 21.791], [3.385, 7.404, 23.178], [2.089, 2.157, 23.553], [5.688, 7.723, 17.998], [4.532, 9.154, 23.604], [6.06, 5.661, 19.9], [9.044, 0.513, 18.345], [7.384, 3.905, 21.601], [3.332, 1.902, 15.698], [5.971, 5.654, 22.082], [0.721, 2.157, 22.078], [0.874, 1.844, 19.723], [9.196, 3.388, 18.884], [0.862, 7.483, 17.852], [0.722, 9.156, 22.076], [-0.246, 5.078, 18.636], [9.783, 2.154, 23.605], [2.135, 0.373, 19.438], [4.688, 6.336, 15.882], [2.09, 9.159, 23.551], [2.088, 5.66, 23.552], [3.385, 0.404, 23.181], [7.34, 4.033, 19.438], [1.101, 3.744, 17.76], [4.856, 2.098, 17.03], [0.718, 2.12, 15.827], [8.654, 2.449, 16.588], [3.778, 0.898, 18.34], [8.134, 6.614, 16.13], [2.135, 7.406, 21.594], [8.709, 5.819, 19.695], [4.53, 5.653, 23.603], [1.439, 8.63, 15.418], [7.339, 5.657, 23.557], [5.977, 3.558, 17.998], [2.116, 3.587, 16.063], [-0.395, 3.906, 21.792], [6.07, 9.285, 19.883], [-0.394, 7.406, 21.79], [9.783, 9.156, 23.604], [8.636, 7.405, 23.184], [8.619, 9.035, 19.883], [6.671, 2.14, 19.996], [5.068, 5.478, 17.773], [7.189, 5.762, 17.705], [-0.515, 9.195, 18.454], [3.384, 3.903, 23.182], [7.385, 0.406, 21.599], [9.022, 0.349, 14.698], [7.341, 2.157, 23.558], [7.386, 7.404, 21.599], [-0.115, 1.997, 17.738], [0.979, 5.785, 19.989], [5.972, 2.156, 22.083], [3.371, 9.043, 19.215], [8.565, 8.018, 17.619], [3.841, 3.96, 17.012], [2.135, 0.406, 21.595], [4.857, 0.406, 21.791], [8.638, 0.404, 23.182], [-0.394, 0.406, 21.787], [0.72, 5.657, 22.078], [2.18, 7.317, 19.488], [4.532, 2.154, 23.608], [5.973, 9.155, 22.081], [7.432, 0.345, 19.523], [4.859, 7.404, 21.79], [8.635, 3.905, 23.185], [7.34, 9.158, 23.556], [7.402, 7.332, 19.345], [2.132, 3.906, 21.597], [9.782, 5.656, 23.606], [6.06, 1.6, 15.413], [0.993, 0.108, 17.737], [6.189, 0.37, 17.856], [3.511, 6.203, 18.721], [0.055, 1.612, 14.177], [0.781, 6.987, 15.886], [8.278, 3.05, 13.744], [4.378, 9.298, 16.264], [9.865, 5.693, 16.772], [6.867, 8.047, 15.26], [4.922, 9.44, 18.183], [2.006, 10.561, 16.029], [4.88, 7.788, 13.208], [10.124, 9.181, 14.442], [1.768, 5.473, 15.301], [5.078, 7.924, 15.115], [0.918, 9.155, 19.942], [3.818, 1.044, 14.084], [9.695, 7.349, 14.914], [7.918, 1.741, 15.118]]}, "run_times": ["melt and quench of 2 cells with the learned potential PET-MAD, 64 runs (164 atoms): 1,994 to 6,087 s each on 4 vCPUs (AMD EPYC, Intel Xeon).", "r²SCAN relaxation, 128 runs (164 atoms): 133 to 857 s each on 16 vCPUs (AMD EPYC, Intel Xeon).", "HSE06 single point, 4 runs (164 atoms): 592 to 781 s each on 16 vCPUs (AMD EPYC, Intel Xeon)."]}